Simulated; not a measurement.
{"formula": "Pd6AlSn2", "space_group": "P-62m", "property": "Mössbauer parameters", "of": {"nucleus": "119Sn"}, "method": {"name": "r²SCAN", "program": "dft", "known_error": "In our tests its isomer shifts missed 27 measured ones by 0.12 mm/s on average, and its splittings were typically a quarter off, and too large for tin(II)."}, "notes": ["The parameters are for atoms at rest. Velocities are for the γ ray of 23.87 keV. The splitting has the sign of eQVzz, for the excited level's tabulated quadrupole moment Q of −132 mb (Stone, IAEA, INDC(NDS)-0833, 2021).", "The isomer shift is against CaSnO₃ or SnO₂, from the density at the nucleus by a straight line that is fitted to the measured shifts of 27 sites. How well it ranks similar crystals hasn't been tested.", "Spin–orbit coupling is left out, which can move the gradients at and beside Sn. In our tests it moved some heavy elements' by next to nothing, and Bi's in Bi₂Se₃ by over half."], "values": {"sites": {"Sn": {"isomer_shift_mm_per_s": 1.62, "quadrupole_splitting_mm_per_s": -1.05, "Vzz_1e21_V_per_m2": 12.7, "asymmetry": 0, "Vzz_axis": "along c"}}}, "structure": {"cell": {"a": 7.068, "c": 3.38}, "sites": [["Pd", "3f", 0.3785, 0, 0], ["Pd", "3g", 0.7424, 0, 0.5], ["Al", "1a", 0, 0, 0], ["Sn", "2d", "1/3", "2/3", 0.5]], "relaxed_in": "r²SCAN", "starting_structure": "a calculated one from the Alexandria database"}, "ground_state": {"method": "r²SCAN", "program": "dft", "energy_above_hull_meV_per_atom": 4, "magnetic_order": "none"}, "notes_on_the_results": {"notes": ["By Löwdin's projections, Sn's valence shell holds 1.36 s and 2.67 p electrons, of which the p orbital along the axis of Vzz holds 0.81 electrons, and the two across it 0.93 each on average. These counts move charge from anions to cations, so they compare only between sites with like neighbours, and to about 0.03 electron. In our tests an imbalance of under 0.2 electron followed the gradient poorly. In a few test crystals an s electron was worth about +3.6 mm/s of shift, and a p electron −0.4."]}, "run_times": {"this_property": ["r²SCAN single point with electric field gradients (9 atoms, 3,456 k-points): 21 s on 16 vCPUs (AMD EPYC).", "r²SCAN single point with electric field gradients (9 atoms, 1,539 k-points): 38 s on 4 vCPUs (AMD EPYC).", "r²SCAN single point (9 atoms, 735 k-points): 32 s on 4 vCPUs (AMD EPYC).", "Together these used 10 vCPU-minutes."]}}